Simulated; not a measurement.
{"series": "Crystals in Fm-3m with 1 Li, 1 Pd and 2 X in the primitive cell: Hall coefficients", "what_changes": "the element X, and at times its site or the structure's type", "about": "These values are gathered from the members' own records, and the series may have further members that aren't given here. A pair of members is compared in the methods that have both. The methods disagree on it if two put it in opposite orders, each by more than any stated margin, and it's otherwise too close to tell if one is within that margin. Signs are counted likewise. A percentage is null where the mean size is within the margin. Agreement between methods doesn't show that they're right.", "quantities": [{"quantity": "the mean weak-field Hall coefficient at 295 K, for equal mean free paths, in 1e-10 m³/C", "methods_and_checks": ["Plane-wave PAW DFT, on perfect crystals at zero pressure, some of which may really be disordered, or stable only at another pressure or temperature. The main method is r²SCAN. Every method takes the main one's 0 K lattice. The transport is semiclassical, and the scattering isn't calculated: all states are assumed to have equal paths. The mean is a third of the Hall tensor's trace, and is negative for electrons. Our Hall coefficients missed their lab check, which was fixed beforehand for equal paths. In 15 nonmagnetic compounds at room temperature, two of them silicides and none an aluminide, the main method's differed from the measured ones by a median 59%, with one sign wrong, and 5 of 14 elements' signs were wrong too. For equal times the compounds' differed by 57%, with no sign wrong. With the phonons' own scattering they differed by 39%, with no sign wrong, in the 14 that gave a value. Most of the measurements are of films or were read off figures, and three doubtful ones were left out. Other studies of three of our worst misses, which we looked for only afterwards, differ from those used by up to tenfold and lie nearer to ours, so these figures may overstate our errors up to twofold."], "members": [{"member": "LiPdAl2 (Fm-3m)", "r²SCAN": 2.31, "PBEsol": 2.27, "LAK": 2.34, "HSE06": 2.3, "r²SCAN with spin–orbit coupling": 2.33}, {"member": "LiPdGa2 (Fm-3m)", "r²SCAN": 1.33, "PBEsol": 0.803, "LAK": 2.48, "HSE06": 1.69, "r²SCAN with spin–orbit coupling": 1.45}, {"member": "LiPdIn2 (Fm-3m)", "r²SCAN": 1.67, "PBEsol": 0.598, "LAK": 2.69, "HSE06": 2.22, "r²SCAN with spin–orbit coupling": 1.88}], "agreement": {"margin": 0.05, "all methods": {"on_each_member's_sign": {"agree": 3, "disagree": 0}, "on_each_pair's_order": {"agree": 0, "disagree": 3}}, "PBEsol against r²SCAN": {"on_each_member's_sign": {"agree": 3, "disagree": 0}, "on_each_pair's_order": {"agree": 2, "disagree": 1}, "mean_difference": -0.546, "mean_absolute_difference_as_percent_of_the_mean_size": 30.9, "mean_absolute_difference_in_changes_between_members_as_percent_of_their_mean_size": 105.3}, "LAK against r²SCAN": {"on_each_member's_sign": {"agree": 3, "disagree": 0}, "on_each_pair's_order": {"agree": 1, "disagree": 2}, "mean_difference": 0.733, "mean_absolute_difference_as_percent_of_the_mean_size": 41.4, "mean_absolute_difference_in_changes_between_members_as_percent_of_their_mean_size": 114.3}, "HSE06 against r²SCAN": {"on_each_member's_sign": {"agree": 3, "disagree": 0}, "on_each_pair's_order": {"agree": 3, "disagree": 0}, "mean_difference": 0.3, "mean_absolute_difference_as_percent_of_the_mean_size": 17.3, "mean_absolute_difference_in_changes_between_members_as_percent_of_their_mean_size": 57.1}, "r²SCAN with spin–orbit coupling against r²SCAN": {"on_each_member's_sign": {"agree": 3, "disagree": 0}, "on_each_pair's_order": {"agree": 3, "disagree": 0}, "mean_difference": 0.117, "mean_absolute_difference_as_percent_of_the_mean_size": 6.6, "mean_absolute_difference_in_changes_between_members_as_percent_of_their_mean_size": 19.4}}}, {"quantity": "the mean weak-field Hall coefficient at 295 K, for equal relaxation times, in 1e-10 m³/C", "methods_and_checks": ["Plane-wave PAW DFT, on perfect crystals at zero pressure, some of which may really be disordered, or stable only at another pressure or temperature. The main method is r²SCAN. Every method takes the main one's 0 K lattice. The transport is semiclassical, and the scattering isn't calculated: all states are assumed to have equal times. The mean is a third of the Hall tensor's trace, and is negative for electrons. Our Hall coefficients missed their lab check, which was fixed beforehand for equal paths. In 15 nonmagnetic compounds at room temperature, two of them silicides and none an aluminide, the main method's differed from the measured ones by a median 59%, with one sign wrong, and 5 of 14 elements' signs were wrong too. For equal times the compounds' differed by 57%, with no sign wrong. With the phonons' own scattering they differed by 39%, with no sign wrong, in the 14 that gave a value. Most of the measurements are of films or were read off figures, and three doubtful ones were left out. Other studies of three of our worst misses, which we looked for only afterwards, differ from those used by up to tenfold and lie nearer to ours, so these figures may overstate our errors up to twofold."], "members": [{"member": "LiPdAl2 (Fm-3m)", "r²SCAN": 1.7, "PBEsol": 1.63, "LAK": 1.73, "HSE06": 1.63, "r²SCAN with spin–orbit coupling": 1.68}, {"member": "LiPdGa2 (Fm-3m)", "r²SCAN": 1.25, "PBEsol": 1.18, "LAK": 1.46, "HSE06": 1.29, "r²SCAN with spin–orbit coupling": 1.32}, {"member": "LiPdIn2 (Fm-3m)", "r²SCAN": 1.7, "PBEsol": 1.34, "LAK": 1.95, "HSE06": 1.82, "r²SCAN with spin–orbit coupling": 1.71}], "agreement": {"margin": 0.05, "all methods": {"on_each_member's_sign": {"agree": 3, "disagree": 0}, "on_each_pair's_order": {"agree": 2, "disagree": 1}}, "PBEsol against r²SCAN": {"on_each_member's_sign": {"agree": 3, "disagree": 0}, "on_each_pair's_order": {"agree": 2, "disagree": 0, "too_close_to_tell": 1}, "mean_difference": -0.167, "mean_absolute_difference_as_percent_of_the_mean_size": 10.8, "mean_absolute_difference_in_changes_between_members_as_percent_of_their_mean_size": 64.4}, "LAK against r²SCAN": {"on_each_member's_sign": {"agree": 3, "disagree": 0}, "on_each_pair's_order": {"agree": 2, "disagree": 0, "too_close_to_tell": 1}, "mean_difference": 0.163, "mean_absolute_difference_as_percent_of_the_mean_size": 10.5, "mean_absolute_difference_in_changes_between_members_as_percent_of_their_mean_size": 48.9}, "HSE06 against r²SCAN": {"on_each_member's_sign": {"agree": 3, "disagree": 0}, "on_each_pair's_order": {"agree": 2, "disagree": 0, "too_close_to_tell": 1}, "mean_difference": 0.03, "mean_absolute_difference_as_percent_of_the_mean_size": 4.9, "mean_absolute_difference_in_changes_between_members_as_percent_of_their_mean_size": 42.2}, "r²SCAN with spin–orbit coupling against r²SCAN": {"on_each_member's_sign": {"agree": 3, "disagree": 0}, "on_each_pair's_order": {"agree": 2, "disagree": 0, "too_close_to_tell": 1}, "mean_difference": 0.02, "mean_absolute_difference_as_percent_of_the_mean_size": 2.2, "mean_absolute_difference_in_changes_between_members_as_percent_of_their_mean_size": 20.0}}}, {"quantity": "the mean weak-field Hall coefficient at 295 K, for the phonons' own scattering, in 1e-10 m³/C", "methods_and_checks": ["Plane-wave PAW DFT, on perfect crystals at zero pressure, some of which may really be disordered, or stable only at another pressure or temperature. The main method is r²SCAN. The linearised Boltzmann equation was solved at 295 K, at each functional's own 0 K lattice and without spin–orbit coupling, with harmonic phonons and their couplings from density-functional perturbation theory. It leaves out thermal expansion, anharmonicity, defects and all other scattering. The mean is a third of the Hall tensor's trace, and is negative for electrons. Our Hall coefficients missed their lab check, which was fixed beforehand for equal paths. In 15 nonmagnetic compounds at room temperature, two of them silicides and none an aluminide, the main method's differed from the measured ones by a median 59%, with one sign wrong, and 5 of 14 elements' signs were wrong too. For equal times the compounds' differed by 57%, with no sign wrong. With the phonons' own scattering they differed by 39%, with no sign wrong, in the 14 that gave a value. Most of the measurements are of films or were read off figures, and three doubtful ones were left out. Other studies of three of our worst misses, which we looked for only afterwards, differ from those used by up to tenfold and lie nearer to ours, so these figures may overstate our errors up to twofold."], "members": [{"member": "LiPdAl2 (Fm-3m)", "r²SCAN": 1.82, "PBEsol": 1.77, "RPBE": 1.62}, {"member": "LiPdGa2 (Fm-3m)", "r²SCAN": 1.05, "PBEsol": 1.04, "RPBE": 0.677}, {"member": "LiPdIn2 (Fm-3m)", "r²SCAN": 1.23, "PBEsol": 1.21, "RPBE": 0.546}], "agreement": {"margin": 0.05, "all methods": {"on_each_member's_sign": {"agree": 3, "disagree": 0}, "on_each_pair's_order": {"agree": 2, "disagree": 1}}, "PBEsol against r²SCAN": {"on_each_member's_sign": {"agree": 3, "disagree": 0}, "on_each_pair's_order": {"agree": 3, "disagree": 0}, "mean_difference": -0.0267, "mean_absolute_difference_as_percent_of_the_mean_size": 2.0, "mean_absolute_difference_in_changes_between_members_as_percent_of_their_mean_size": 5.2}, "RPBE against r²SCAN": {"on_each_member's_sign": {"agree": 3, "disagree": 0}, "on_each_pair's_order": {"agree": 2, "disagree": 1}, "mean_difference": -0.419, "mean_absolute_difference_as_percent_of_the_mean_size": 30.7, "mean_absolute_difference_in_changes_between_members_as_percent_of_their_mean_size": 62.9}}}, {"quantity": "the transverse magnetoresistance at 295 K, in 10 T and for a path of 10 nm, in %", "methods_and_checks": ["Plane-wave PAW DFT, on perfect crystals at zero pressure, some of which may really be disordered, or stable only at another pressure or temperature. The main method is r²SCAN. Every method takes the main one's 0 K lattice. The transport is semiclassical, and the scattering isn't calculated: all states are assumed to have equal paths. It's a mean over three axes at right angles, and has no lab check."], "members": [{"member": "LiPdAl2 (Fm-3m)", "r²SCAN": 0.71, "PBEsol": 0.85, "LAK": 0.73, "HSE06": 0.82, "r²SCAN with spin–orbit coupling": 0.52}, {"member": "LiPdGa2 (Fm-3m)", "r²SCAN": 0.78, "PBEsol": 0.88, "LAK": 0.62, "HSE06": 0.58, "r²SCAN with spin–orbit coupling": 0.65}, {"member": "LiPdIn2 (Fm-3m)", "r²SCAN": 0.91, "PBEsol": 1.0, "LAK": 0.57, "HSE06": 0.72, "r²SCAN with spin–orbit coupling": 0.77}], "agreement": {"margin": 0.01, "all methods": {"on_each_member's_sign": {"agree": 3, "disagree": 0}, "on_each_pair's_order": {"agree": 0, "disagree": 3}}, "PBEsol against r²SCAN": {"on_each_member's_sign": {"agree": 3, "disagree": 0}, "on_each_pair's_order": {"agree": 3, "disagree": 0}, "mean_difference": 0.11, "mean_absolute_difference_as_percent_of_the_mean_size": 13.7, "mean_absolute_difference_in_changes_between_members_as_percent_of_their_mean_size": 25.0}, "LAK against r²SCAN": {"on_each_member's_sign": {"agree": 3, "disagree": 0}, "on_each_pair's_order": {"agree": 0, "disagree": 3}, "mean_difference": -0.16, "mean_absolute_difference_as_percent_of_the_mean_size": 21.7, "mean_absolute_difference_in_changes_between_members_as_percent_of_their_mean_size": 180.0}, "HSE06 against r²SCAN": {"on_each_member's_sign": {"agree": 3, "disagree": 0}, "on_each_pair's_order": {"agree": 1, "disagree": 2}, "mean_difference": -0.0933, "mean_absolute_difference_as_percent_of_the_mean_size": 20.8, "mean_absolute_difference_in_changes_between_members_as_percent_of_their_mean_size": 155.0}, "r²SCAN with spin–orbit coupling against r²SCAN": {"on_each_member's_sign": {"agree": 3, "disagree": 0}, "on_each_pair's_order": {"agree": 3, "disagree": 0}, "mean_difference": -0.153, "mean_absolute_difference_as_percent_of_the_mean_size": 19.2, "mean_absolute_difference_in_changes_between_members_as_percent_of_their_mean_size": 30.0}}}]}